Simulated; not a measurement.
{"formula": "InSbSe3", "space_group": "Cmc2_1", "property": "band gap under pressure", "method": {"name": "r²SCAN+rVV10, from cells of slightly less and more volume with the shape and atoms relaxed, at 0 K", "program": "dft", "known_error": "In our tests of r²SCAN on nine mostly stiff crystals without moments, the gap's dE/d ln V was on average 1.0 eV from the measured one and its dE/dP 7 meV per GPa, though a soft crystal's error per GPa can be many times that."}, "notes": ["Its molecules, chains or layers are only weakly bound to one another, so the modulus, and any slope per GPa, is rough.", "The slopes leave out spin–orbit coupling, which can change them."], "caution": "Some of these results are doubtful; see the notes after them.", "structure": {"cell": {"a": 3.953, "b": 19.818, "c": 6.822}, "sites": [["In", "4a", 0, 0.1587, 0], ["Sb", "4a", 0, 0.3515, 0.0042], ["Se", "4a", 0, 0.0749, 0.6716], ["Se", "4a", 0, 0.2541, 0.3499], ["Se", "4a", 0, 0.4169, 0.6603]], "relaxed_in": "r²SCAN+rVV10", "starting_structure": "a calculated one from the Alexandria database"}, "values": {"gap_slope_with_pressure_meV_per_GPa": -59.2, "gap_slope_with_log_volume_eV": 1.76, "least_direct_gap_slope_with_log_volume_eV": -0.14, "hydrostatic_bulk_modulus_GPa": 29.7}, "ground_state": {"method": "r²SCAN+rVV10", "program": "dft", "energy_above_hull_meV_per_atom": 22, "band_gap_eV": 0.45, "band_gap_with_spin_orbit_eV": 0.37, "magnetic_order": "none"}, "notes_on_the_results": {"notes": ["With 2% less and more volume (steps of 0.02 in ln V), and the shape and atoms relaxed, the pressure changes by +0.67 and −0.52 GPa, which is a bulk modulus of 29.7 GPa. Each 1% of volume changes a by 0.06%, b by 0.63% and c by 0.31%.", "The r²SCAN+rVV10 gap changes by −35 meV when squeezed and by +36 meV when stretched, so dE/d ln V is 1.76 eV and dE/dP is −59.2 meV per GPa.", "The least direct gap changes by +5 meV when squeezed and by −1 meV when stretched, so its dE/d ln V is −0.14 eV and its dE/dP is 4.6 meV per GPa. The two sides differ, so that slope is rough.", "In this method a strain lowers the structure's energy, so it is mechanically unstable, and these results are for it with its symmetry kept.", "A slope of under 1 eV in the volume is within the method's error, so even its sign is unsure.", "The remaining notes are on the crystal's structure and ground state.", "The crystal lies 22 meV per atom above another structure of this formula, one from the Materials Project in space group Pnma.", "In r²SCAN+rVV10, a gap as narrow as this crystal's is often half the real one, or less."]}, "run_times": {"this_property": ["r²SCAN+rVV10 relaxation in a fixed cell, 8 runs (10 atoms, 144 k-points): from 20 s (3 steps) to 42 s (7 steps) on 16 vCPUs, summing to 3.8 min.", "r²SCAN+rVV10 single point with band energies, 3 runs (10 atoms, 135 k-points): from 10 s to 13 s (both of those: bands at 52 k-points) on 16 vCPUs (AMD EPYC), summing to 33 s.", "Together these used 69 vCPU-minutes."]}}